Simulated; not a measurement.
{"formula": "Y2Pd2O7", "space_group": "Fd-3m", "property": "elastic stiffness", "method": {"name": "r²SCAN, from the stresses under strains of about 1% with the atoms relaxed, at 0 K", "program": "dft", "known_error": "In our tests of r²SCAN on semiconductors and insulators without moments, the bulk modulus was typically 6% from the measured one (167 crystals), and the shear modulus 4%, mostly too high (57)."}, "notes": ["The constants are the independent ones, in Voigt's notation.", "The first three moduli are a polycrystal's, as Hill's means of Reuss's and Voigt's bounds, and they give the sound speeds and the Debye temperature. The hydrostatic bulk modulus is a single crystal's, in the limit of zero pressure. The minimum conductivity is Cahill's estimate of what vibrations alone would carry in the same solid fully disordered, at high temperature, and isn't the crystal's.", "An elastically stable crystal can still have unstable vibrations.", "The remaining notes are on the crystal's structure and ground state.", "In our tests on compounds of Rh, Ir, Pd, Pt or Au with oxygen or a halogen, the gap in r²SCAN was typically 30 to 50% narrower than HSE06's, which may itself be too wide."], "values": {"bulk_modulus_GPa": 200, "shear_modulus_GPa": 102, "young_modulus_GPa": 261, "poisson_ratio": 0.28, "elastically_stable": true, "elastic_constants_GPa": {"C11": 324, "C12": 138, "C44": 108}, "density_g_per_cm3": 6.4, "hydrostatic_bulk_modulus_GPa": 200, "bulk_modulus_bounds_GPa": [200, 200], "shear_modulus_bounds_GPa": [102, 102], "universal_anisotropy_index": 0.03, "bulk_over_shear_modulus": 1.97, "young_moduli_along_x_y_z_GPa": [241, 241, 241], "linear_compressibilities_along_x_y_z_per_TPa": [1.67, 1.67, 1.67], "longitudinal_sound_speed_km_per_s": 7.24, "transverse_sound_speed_km_per_s": 3.99, "mean_sound_speed_km_per_s": 4.44, "debye_temperature_K": 580, "minimum_lattice_thermal_conductivity_W_per_m_K": 1.6}, "structure": {"origin_choice": 2, "cell": {"a": 10.141}, "sites": [["Y", "16c", 0, 0, 0], ["Pd", "16d", 0.5, 0.5, 0.5], ["O", "8a", 0.125, 0.125, 0.125], ["O", "48f", 0.4118, 0.125, 0.125]], "relaxed_in": "r²SCAN", "starting_structure": "a calculated one from the Alexandria database"}, "ground_state": {"method": "r²SCAN", "program": "dft", "energy_above_hull_meV_per_atom": 0, "magnetic_order": "none"}, "run_times": {"this_property": ["r²SCAN relaxation in a fixed cell for the elastic constants, 2 runs (22 atoms, 4×4×4 k-mesh, 4 steps): 14 to 16 s each on 16 vCPUs (AMD EPYC)."]}}